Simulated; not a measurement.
{"formula": "AgCo(SeO4)2", "space_group": "C2/m", "property": "band gap and magnetic moments under pressure", "method": {"name": "r²SCAN+U (U = 2.3 eV on Co), from cells of slightly less and more volume with the shape and atoms relaxed, at 0 K", "program": "dft", "known_error": "In our tests of r²SCAN on nine mostly stiff crystals without moments, the gap's dE/d ln V was on average 1.0 eV from the measured one and its dE/dP 7 meV per GPa, though a soft crystal's error per GPa can be many times that, and those tests say nothing of a magnet's slopes."}, "notes": ["The remaining notes are on the crystal's structure and ground state.", "r²SCAN+U can choose the wrong magnetic order, or give one to a crystal that really has none."], "caution": "Some of these results are doubtful; see the notes after them.", "values": {"gap_slope_with_pressure_meV_per_GPa": 20.7, "gap_slope_with_log_volume_eV": -1.08, "least_direct_gap_slope_with_log_volume_eV": null, "log_moment_slope_with_log_volume": 0.0, "hydrostatic_bulk_modulus_GPa": 52.3}, "structure": {"cell": {"a": 8.235, "b": 5.525, "c": 7.002, "beta": 92.13}, "sites": [["Ag", "2a", 0, 0, 0], ["Co", "2c", 0, 0, 0.5], ["Se", "4i", 0.3514, 0, 0.2698], ["O", "4i", 0.2392, 0, 0.4572], ["O", "4i", 0.2542, 0, 0.0595], ["O", "8j", 0.0306, 0.2556, 0.7232]], "relaxed_in": "r²SCAN+U (U = 2.3 eV on Co)", "starting_structure": "a calculated one, made by putting other elements into a structure from the Materials Project or the Crystallography Open Database and relaxing it with the learned potential PET-OMat"}, "ground_state": {"method": "r²SCAN+U", "program": "dft", "energy_above_hull_meV_per_atom": 4, "band_gap_eV": 0.36, "magnetic_order": "antiferromagnetic"}, "notes_on_the_results": {"notes": ["With 1% less and more volume (steps of 0.01 in ln V), and the shape and atoms relaxed, in the same magnetic order, the pressure changes by +0.53 and −0.51 GPa, which is a bulk modulus of 52.3 GPa. Each 1% of volume changes a by 0.55%, b by 0.05% and c by 0.42%, and the angles too.", "The r²SCAN+U gap changes by +11 meV when squeezed and by −10 meV when stretched, so dE/d ln V is −1.08 eV and dE/dP is 20.7 meV per GPa.", "The least direct gap changes by −19 meV when squeezed and by +7 meV when stretched. Those make no single slope. The squeezed side alone gives a dE/d ln V of 1.94 eV and the stretched side 0.70, and neither counts as a result.", "The integral of the spin density's size, which is 0.32 μB per atom, changes by 0.00% when squeezed and by 0.00% when stretched, so d ln m/d ln V is 0.00.", "In this method a strain lowers the structure's energy, so it is mechanically unstable, and these results are for it with its symmetry kept.", "The remaining notes are on the crystal's structure and ground state.", "The crystal has moments on Ag, which has no U, and in our tests on such compounds the gap in r²SCAN+U was typically a third of HSE06's."]}, "run_times": {"this_property": ["r²SCAN+U relaxation in a fixed cell, 7 runs (24 atoms, 120 k-points, spin-polarised): from 28 s (1 step) to 57 s (5 steps) on 16 vCPUs (AMD EPYC), summing to 5.0 min.", "r²SCAN+U single point with band energies, 3 runs (24 atoms, 120 k-points, spin-polarised): from 30 s (bands at 52 k-points) to 32 s (bands at 60 k-points) on 16 vCPUs (AMD EPYC), summing to 93 s.", "Together these used 1.7 vCPU-hours."]}}